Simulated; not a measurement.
{"formula": "ScIr3Al2", "space_group": "P4/mmm", "property": "Mössbauer parameters", "of": {"nucleus": "193Ir"}, "method": {"name": "r²SCAN", "program": "dft", "known_error": "These runs use's own PAW data, which differ from the ground state's."}, "notes": ["Spin–orbit coupling is left out, which can move the gradients at and beside Ir. In our tests it moved some heavy elements' by next to nothing, and Bi's in Bi₂Se₃ by over half."], "caution": "Some of these results are doubtful; see the notes after them.", "values": {"sites": {"Ir1": {"isomer_shift_mm_per_s": -0.61, "quadrupole_splitting_mm_per_s": -1.32, "Vzz_1e21_V_per_m2": -8.56, "asymmetry": 0, "Vzz_axis": "along c"}, "Ir2": {"isomer_shift_mm_per_s": 0.26, "quadrupole_splitting_mm_per_s": 0.85, "Vzz_1e21_V_per_m2": 5.51, "asymmetry": 0, "Vzz_axis": "along c"}}, "mean_isomer_shift_mm_per_s": -0.03}, "structure": {"cell": {"a": 3.036, "c": 9.4}, "sites": [["Sc", "1a", 0, 0, 0], ["Ir", "1d", 0.5, 0.5, 0.5], ["Ir", "2h", 0.5, 0.5, 0.1849], ["Al", "2g", 0, 0, 0.3389]], "relaxed_in": "r²SCAN", "starting_structure": "a calculated one from the Alexandria database"}, "ground_state": {"method": "r²SCAN", "program": "dft", "energy_above_hull_meV_per_atom": 33, "magnetic_order": "none"}, "notes_on_the_results": {"notes": ["The parameters are for atoms at rest. Velocities are for the γ ray of 73 keV. The splitting has the sign of eQVzz, for the ground level's tabulated quadrupole moment Q of +751 mb (Stone, IAEA, INDC(NDS)-0833, 2021). A site's number counts its element's sites in the structure's order.", "At Ir2, a coarser mesh of k-points changes the quadrupole splitting by 0.05 mm/s.", "By Löwdin's projections in the DFT code, Ir1's d orbitals hold 8.19 electrons, and dxy + dx²−y² − (dxz + dyz)/2 − dz² is −0.04, with z along the axis of Vzz; Ir2's d orbitals hold 8.14 electrons, and dxy + dx²−y² − (dxz + dyz)/2 − dz² is −0.03, with z along the axis of Vzz. These counts move charge from anions to cations, so they compare only between sites with like neighbours, and to about 0.03 electron. A positive imbalance makes Vzz more positive, but uneven p orbitals, which aren't counted, often outweigh it.", "The isomer shift is against Ir metal, from the density at the nucleus by a straight line that is fitted to the measured shifts of 7 sites. So few sites make the known error itself unsure, and five of them are complex ions, which we calculated in salts of our own choice."]}, "run_times": {"this_property": ["r²SCAN single point with electric field gradients (6 atoms, 4,332 k-points): 72 s on 4 vCPUs (Intel Xeon).", "r²SCAN single point with electric field gradients on a coarser k-mesh as a check (6 atoms, 2,250 k-points): 15 s on 4 vCPUs (Intel Xeon).", "r²SCAN single point (6 atoms, 1,014 k-points): 12 s on 4 vCPUs (AMD EPYC).", "Together these used 6.6 vCPU-minutes."]}}